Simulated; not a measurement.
{"material": "Fm-3m TaN(100) on Im-3m Mo(100)", "family": "joints between two conductors", "design": {"substrate": "Mo", "film": "TaN Fm-3m", "fit": 1}, "method": "One abrupt interface between two stoichiometric slabs in vacuum, at 0 K, with the film strained to the substrate. Indices are on the axes of each space group's standard setting. Each crystal was relaxed beforehand in r²SCAN+rVV10 in VASP. The learned potential PET-MAD ranked its faces and endings, and with D3 chose the arrangement, and but for magnetic metals and some other magnets set the film's thinning and inner displacements and each slab's far face, which DFT holds as they are. r²SCAN+rVV10 in our DFT code (PAW, 480 eV, dipole correction) relaxed up to 6 Å on each side of the interface, and the same atoms of each slab alone, for up to three pairs of endings. The values are those of the pair with the highest work of separation less the cost of its two cuts, which is the potential's less what the bare slabs gain in DFT.", "check_against_measurements": {"summary": "The works were compared with published values for 30 pairs. The 6 pairs of solid elements, whose values rest on estimated surface energies, were 0.27 J/m² off (root mean square), but the 24 of a metal on a carbide, nitride or boride, mostly measured as liquid drops and then raised by 28% (the median by which the solid metals' calculated surface energies exceed their liquids' measured surface tensions), were 1.3 J/m² too high on average, and their differences hardly beat predicting none (1.15 against 1.26 J/m²). The work functions of 41 faces, nearly all of elements, were 0.31 eV off, and 0.11 eV too low on average. Works between other compounds, and the distance, are unchecked. About a fifth of the library was added after this comparison: most of its magnets, ordered alloys and semimetals, every crystal of over 24 atoms, and those with Pr, Nd or a noble gas.", "properties": {"work of separation": {"bar": "missed, with an error in a change of 1.18 J/m², against a bar of 0.45 and 1.44 for predicting no change", "least_change_taken_as_resolved": "1.45 J/m²"}, "contact potential": {"bar": "missed, with an error in a change of 0.41 eV, against a bar of 0.30 and 0.82 for predicting no change", "least_change_taken_as_resolved": "0.45 eV"}}}, "warnings": ["Nothing tests how far the two crystals would react in time, or whether this interface could be grown. Other faces, endings or oxygen contents can give very different values."], "substrate": {"formula": "Mo", "space_group": "Im-3m", "lattice_lengths_A": [3.149, 3.149, 3.149], "face": "(100)", "cells_in_the_ending": 1, "outer_planes_before_relaxing": "Mo, Mo at 1.6 Å", "bare_work_function_eV": 3.88}, "film": {"formula": "TaN", "space_group": "Fm-3m", "lattice_lengths_A": [4.389, 4.389, 4.389], "face": "(100)", "cells_in_the_ending": 1, "outer_planes_before_relaxing": "TaN, TaN at 2.2 Å", "on_the_relaxed_bare_face": "each element's outermost atom lies at a depth of 0.0 Å for N and 0.4 Å for Ta", "note": "The lattice lengths are the unstrained crystal's, and the bare levels the strained film's.", "bare_work_function_eV": 3.13}, "fit": "1 cell of TaN(100) on 1 of Mo(100), with [01-1] along [001], in 9.9 Å² and 20 atoms; the film is strained by +1.5% and +1.5% in the plane and −0.3% along its normal", "values": {"work_of_separation_J_per_m2": 6.01, "shortest_distance_across_A": 2.12, "contact_potential_eV": -0.75}, "standard_errors": {}, "definitions": {"work_of_separation_J_per_m2": "The energy to part the interface into two relaxed slabs, with the film still strained.", "shortest_distance_across_A": "The shortest distance between an atom of the substrate and one of the film.", "contact_potential_eV": "The film's work function less the substrate's, on the bare faces that join."}, "search": ["the learned potential PET-MAD, with D3's dispersion, relaxed 32 placings, and has a work of separation of 6.02 J/m² for this one", "TaN ends, before relaxing and in one cell of its face, in TaN, TaN at 2.2 Å"], "other_endings": [], "bonding": "shortest distance across 2.12 Å (N–Mo, the film's atom first); contacts within 1.17 times their covalent radii and 0.7 Å of both atoms' shortest: N–Mo 10.1 per nm² at 2.12 Å, Ta–Mo 10.1 per nm² at 3.35 Å", "structure": {"cell_A": [[3.149, 0.0, 0.0], [0.0, 3.149, 0.0], [0.0, 0.0, 38.4]], "symbols": "Mo Mo Mo Mo Mo Mo Mo Mo Ta N Ta N Ta N Ta N Ta N Ta N", "substrate_atoms": 8, "positions_from_the_learned_potential_A": [[1.58, 1.58, 7.23], [0.0, 0.0, 8.58], [1.58, 1.58, 10.24], [0.0, 0.0, 11.77], [1.57, 1.58, 13.38], [3.15, 0.0, 14.91], [1.57, 1.58, 16.52], [3.14, 0.01, 18.03], [3.1, 3.13, 30.83], [1.53, 1.56, 31.17], [1.63, 1.59, 28.91], [0.06, 0.03, 28.68], [3.09, 0.01, 26.5], [1.51, 1.59, 26.66], [1.82, 1.6, 24.39], [0.26, 0.03, 24.43], [3.11, 0.01, 22.32], [1.54, 1.59, 22.13], [1.58, 1.58, 19.81], [3.15, 0.01, 20.19]], "relaxed_positions_A": [[1.58, 1.58, 7.23], [0.0, 0.0, 8.58], [1.58, 1.58, 10.24], [0.0, 0.0, 11.77], [1.58, 1.58, 13.38], [3.16, 0.0, 14.91], [1.59, 1.58, 16.52], [3.16, 0.01, 18.04], [3.01, 3.1, 30.77], [1.44, 1.54, 31.11], [1.55, 1.57, 28.85], [-0.02, 0.0, 28.62], [3.01, -0.01, 26.44], [1.42, 1.56, 26.6], [1.79, 1.57, 24.39], [0.21, -0.0, 24.39], [3.09, 0.01, 22.31], [1.55, 1.59, 22.12], [1.61, 1.58, 19.87], [3.18, 0.01, 20.16]], "largest_force_eV_per_A": 0.055}, "run_times": ["structure search with the learned potential PET-MAD and D3 (20 atoms): 75 s on 16 vCPUs (AMD EPYC).", "r²SCAN+rVV10 relaxation of a slab in our DFT code, 3 runs (8 to 20 atoms): 27 to 37 s each on 16 vCPUs (AMD EPYC).", "r²SCAN+rVV10 single point of a slab in our DFT code, 3 runs (8 to 20 atoms): 6 to 28 s each on 16 vCPUs (AMD EPYC)."]}